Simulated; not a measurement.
{"formula": "MgRh2B", "space_group": "Pmma", "property": "Bader charges", "method": {"name": "r²SCAN, with Bader's analysis of the density", "program": "our DFT code", "known_error": "In our tests on over 100 crystals, our DFT code's and VASP's mean charges of an element differed by 0.01 e in the median, and by about 0.3 e at most, in perchlorates, where our DFT code's match a calculation with all the electrons."}, "notes": ["Sites are numbered by element in the order of the structure's list, and are given only where an element's atoms differ by 0.05 e or more.", "A Bader charge is not an oxidation state: in a salt it's usually smaller, and in an alloy it also counts how the atoms share the space.", "Our own script averages the atoms' charges, and gives any maximum of the density on a bond between two like atoms of a non-metal or metalloid to those atoms.", "Electrons between the atoms, as in an electride, count as an atom's unless the density has a maximum there."], "values": {"mean_charges_e": {"Mg": 1.61, "Rh": -0.82, "B": 0.03}, "charges_of_unlike_sites_e": {"Rh1": -0.6, "Rh2": -1.04}, "mean_basin_volumes_Å3": {"Mg": 5.6, "Rh": 19.5, "B": 7.2}}, "structure": {"cell": {"a": 5.221, "b": 2.9, "c": 6.838}, "sites": [["Mg", "2e", 0.25, 0, 0.2985], ["Rh", "2b", 0, 0.5, 0], ["Rh", "2f", 0.25, 0.5, 0.6393], ["B", "2e", 0.25, 0, 0.854]], "relaxed_in": "r²SCAN", "starting_structure": "a calculated one from the Open Quantum Materials Database"}, "ground_state": {"method": "r²SCAN", "program": "our DFT code", "energy_above_hull_meV_per_atom": 37, "magnetic_order": "none"}, "run_times": {"this_property": ["Our DFT code, r²SCAN single point with Bader charges (8 atoms, 840 k-points): 18 s on 4 vCPUs (AMD EPYC)."]}}